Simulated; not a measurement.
{"formula": "CsMoO2(NO3)3", "space_group": "C2", "property": "a calculation that gave no result", "of": {"calculation": "the study of a defect", "settings": {"put": "vacancy", "on": "O", "light": true}}, "method": {"name": "the study of a defect, for the crystal as relaxed in r²SCAN", "program": "VASP 6.6.1"}, "notes": ["The remaining notes are on the crystal's structure and ground state.", "In a wide-gap oxide of Ti, V, Nb, Ta, Mo or W, the gap in r²SCAN is typically 0 to 15% below the measured edge of absorption, by our tests."], "structure": {"cell": {"a": 13.052, "b": 8.397, "c": 10.012, "beta": 114.56}, "sites": [["Cs", "2a", 0, 0, 0], ["Cs", "2b", 0, 0.3918, 0.5], ["Mo", "4c", 0.1951, 0.8877, 0.7113], ["N", "4c", 0.1243, 0.5866, 0.2161], ["N", "4c", 0.1535, 0.0261, 0.4169], ["N", "4c", 0.1765, 0.3521, 0.958], ["O", "4c", 0.0386, 0.6616, 0.1844], ["O", "4c", 0.0938, 0.2954, 0.8605], ["O", "4c", 0.0919, 0.9415, 0.7615], ["O", "4c", 0.115, 0.1327, 0.3281], ["O", "4c", 0.1363, 0.0444, 0.5402], ["O", "4c", 0.1458, 0.4621, 0.2998], ["O", "4c", 0.1543, 0.7141, 0.6192], ["O", "4c", 0.1939, 0.2998, 0.0955], ["O", "4c", 0.1997, 0.6189, 0.1718], ["O", "4c", 0.2029, 0.9084, 0.4047], ["O", "4c", 0.2422, 0.4457, 0.9457]], "relaxed_in": "r²SCAN", "starting_structure": "a calculated one from the Materials Project"}, "ground_state": {"method": "r²SCAN", "program": "our DFT code", "energy_above_hull_meV_per_atom": 0, "magnetic_order": "none"}, "notes_on_the_results": {"notes": ["Its levels aren't settled, since at a charge of +2 and 0 a run didn't finish or didn't settle."]}, "run_times": {"this_calculation": ["Our DFT code, r²SCAN single point (32 atoms, 18 k-points): 29 s on 4 vCPUs (Intel Xeon).", "Our DFT code, HSE06 single point with band energies (32 atoms, 12 k-points, bands at 2 k-points): 4.9 min on 16 vCPUs (Intel Xeon).", "Our DFT code, r²SCAN single point with band energies (32 atoms, 45 k-points, bands at 4 k-points): 18 s on 16 vCPUs (Intel Xeon).", "Our DFT code, r²SCAN DFPT Γ-point phonons, permittivity and Born charges with their ground state (32 atoms, 18 k-points, further k-points of its own for the field's response): 66 s on 16 vCPUs (AMD EPYC)."]}}